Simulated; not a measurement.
{"material": "amorphous SiO₂/largely crystalline HfO₂ with an oxide layer of 50% Mo and 50% Y", "family": "dipole layers between amorphous silica and largely crystalline hafnia", "design": {"dopant": "Y", "codopant": "Mo", "share": 50}, "added_cations_1e14_per_cm2": {"Mo": 3.63, "Y": 3.63}, "method": "Learned potentials made this structure. NEP89 quenched the two films, and PET-MAD relaxed them, and then, with every mass set to 25 u, melted the middle of the stack at 5000 K, held it at 3200 K for 4.5 ps, cooled it to 1400 K in 9 ps and then to 100 K, and relaxed it. r²SCAN at 500 eV (PAW, Γ point, dipole correction) then relaxed it for up to 12 steps, towards 0.12 eV/Å. Atoms tagged 0 stayed where the potentials put them, and those tagged 2 moved as one body. The undoped stacks' and crystalline oxides' values were calculated beforehand in the DFT code, with the same PAW files. A threshold shift is the vacuum step of a blank, which is the same stack with a layer of HfO₂, less this stack's.", "check_against_measurements": "This method missed its check: for six elements, differences between mean shifts were 0.32 V off, where 0.25 was allowed and predicting no change gives 0.44. That supports a large change's direction, and not its size. The other quantities are unchecked. No measured shift was compared for Mo. Measured with Y alone, in other stacks: −0.14 V for 0.1 nm of its oxide, and −0.22 V for 0.7 nm (Zheng et al., IEEE Transactions on Electron Devices, 2022).", "limits": "There is no silicon channel, gate metal or fixed charge, and the layer was put at the interface by hand. The potentials have no explicit long-range electrostatics. PET-MAD's energies favour large dipoles more than r²SCAN's do, so it probably exaggerates differences between layers. The slab's free faces can set its gap. The melt's height is fixed by an assumed volume for each oxide, which the added thickness mostly repeats.", "note": "This is one small glass. Its step scatters from glass to glass by 0.6 to 1.2 V, depending on the layer, so only the mean of many is a prediction. A state's shares are as the DFT code divides it among the atoms, and another division would give other shares.", "zero_of_the_shifts": "The blank only adds HfO₂ to HfO₂, which should shift nothing, yet its vacuum step lies 0.26 ± 0.05 V from that of the stack with no layer, for an unknown cause. So the zero of these shifts is unsure by about that much, and those from the blank were mostly more negative than the measured ones. This layer's mean shift is negative from the blank and positive from the stack with no layer, so the calculation doesn't show which way it moves a threshold.", "threshold_shift_of_all_cells_V": {"mean": -0.226, "standard_error": 0.074, "cells": 128, "mean_from_the_stack_with_no_layer": 0.039}, "r2SCAN": {"vacuum_step_hafnia_less_silica_eV": -2.319, "slab_gap_eV": 2.103, "highest_filled_state_shares": {"O": 0.95, "Si": 0.02, "Hf": 0.0, "Y": 0.03, "Mo": 0.0}, "lowest_empty_state_shares": {"O": 0.39, "Si": 0.0, "Hf": 0.04, "Y": 0.01, "Mo": 0.55}, "threshold_shift_V": 0.413, "largest_force_left_eV_per_angstrom": 0.169, "dopants": {"Mo": {"effective_coordination_number": 4.17, "oxygen_bond_angstrom": 1.793, "share_of_its_oxygens_on_Si": 0.12, "share_of_its_oxygens_on_Hf": 0.35}, "Y": {"effective_coordination_number": 5.06, "oxygen_bond_angstrom": 2.25, "share_of_its_oxygens_on_Si": 0.19, "share_of_its_oxygens_on_Hf": 0.48}}, "Si_O_Si_bridges": 45, "oxygens_on_one_Si": 6, "O_O_bonds": 0}, "structure_from_the_learned_potentials": {"cell_angstrom": [10.5, 10.5, 30.0], "elements": "O O O O O Si O Si O O O O Si O Si O Si O Si O O O O Si O Si Si Si O Si O O O Si O Si Si O Si Si O O Si O O Si O Si O O O O O O O Si Si O O O O Si O O O O O O Si O O Si O Hf O O O O Hf Hf O O Hf O O Hf O O Hf O Hf O O O O O Hf O Hf O O O O O O O Hf O O O Hf Hf Hf O O Hf O Hf Hf O O O Hf Hf Hf O O O O O O Hf Hf Hf O O Hf O O O O O O Hf Y O Y O O O Mo Mo O Mo O O O O O O Y O O Y O O Mo O O O", "tags": "00010111010101100110000000010110111000000010110111001100010111111011110112222121121122112121222212112222122121122112121222111122211211121111121211111111111111111111111111", "positions_angstrom": [[1.98, 3.914, 7.895], [7.871, 2.614, 8.012], [5.545, 5.747, 6.517], [4.631, 7.638, 9.933], [4.013, 0.08, 5.936], [1.866, 1.01, 12.119], [3.261, 4.936, 10.275], [0.85, 3.836, 13.275], [9.98, 6.447, 5.135], [7.784, 9.584, 16.13], [4.756, 4.007, 8.284], [6.036, 1.028, 11.484], [0.583, 4.335, 8.624], [6.903, 8.974, 10.259], [3.517, 8.126, 11.003], [0.914, 9.46, 8.874], [7.845, 2.907, 6.398], [1.248, 2.391, 12.714], [2.078, 10.457, 9.469], [8.814, 4.104, 5.876], [8.344, 1.584, 5.562], [6.611, 7.559, 8.194], [1.002, 4.284, 5.481], [5.262, 9.753, 6.553], [1.362, 9.98, 6.36], [8.335, 0.04, 6.084], [10.143, 5.045, 5.975], [7.661, 1.036, 11.575], [5.351, 8.254, 5.929], [5.74, 4.61, 12.29], [8.118, 2.25, 12.549], [2.798, 0.661, 8.188], [9.83, 4.208, 12.851], [7.904, 8.649, 11.558], [3.485, 1.084, 12.404], [9.176, 7.733, 5.773], [5.084, 4.227, 6.715], [10.095, 8.07, 7.07], [2.203, 3.553, 6.307], [0.196, 9.522, 7.425], [6.27, 3.27, 6.147], [4.989, 9.603, 8.14], [4.712, 1.905, 11.776], [9.394, 0.018, 7.34], [8.404, 1.278, 10.132], [4.494, 4.003, 9.842], [2.123, 1.965, 6.002], [1.969, 5.516, 10.987], [8.155, 10.158, 12.191], [5.753, 4.607, 10.659], [6.756, 10.362, 6.424], [8.835, 9.25, 5.156], [2.133, 7.152, 11.084], [3.707, 5.506, 15.204], [10.26, 2.956, 8.797], [2.582, 0.539, 6.589], [6.294, 7.138, 6.646], [4.031, 8.179, 12.502], [7.734, 7.048, 5.965], [4.848, 5.785, 12.895], [8.523, 3.824, 10.49], [8.469, 3.775, 12.125], [7.302, 4.737, 12.706], [1.737, 5.0, 12.513], [1.559, 1.083, 10.5], [10.331, 5.324, 7.578], [4.217, 2.494, 10.34], [0.738, 5.103, 10.033], [8.764, 2.656, 9.363], [5.111, 3.166, 12.741], [3.7, 4.014, 5.898], [5.778, 8.524, 9.18], [1.8, 4.998, 20.956], [1.793, 7.444, 23.338], [5.291, 0.761, 24.865], [0.043, 1.074, 23.039], [5.29, 3.568, 24.803], [5.369, 5.013, 20.672], [8.794, 2.194, 23.332], [5.109, 6.616, 19.481], [10.435, 2.328, 19.283], [1.791, 0.761, 24.86], [3.534, 3.848, 20.702], [3.438, 7.73, 19.268], [5.294, 8.821, 24.811], [5.294, 7.445, 23.342], [5.309, 10.252, 21.112], [1.655, 10.186, 20.574], [3.544, 10.109, 24.437], [1.81, 7.682, 21.22], [0.045, 10.111, 24.435], [3.761, 10.489, 19.112], [3.542, 1.075, 23.045], [8.793, 6.008, 24.862], [5.288, 6.007, 24.865], [7.047, 8.853, 22.86], [0.018, 2.486, 16.273], [0.043, 6.327, 23.043], [8.605, 1.299, 19.218], [5.247, 7.771, 21.163], [1.791, 6.007, 24.858], [3.542, 6.328, 23.042], [1.789, 3.568, 24.798], [7.042, 6.329, 23.05], [1.785, 2.471, 17.13], [3.536, 3.597, 22.848], [0.04, 4.857, 24.427], [6.913, 10.468, 19.154], [0.042, 8.848, 22.857], [6.951, 2.5, 19.207], [0.025, 3.753, 20.705], [3.539, 4.858, 24.429], [5.292, 2.193, 23.336], [8.718, 2.455, 21.161], [5.319, 6.335, 17.399], [7.044, 10.111, 24.441], [5.292, 2.497, 21.238], [1.792, 2.193, 23.329], [7.046, 9.086, 20.685], [1.796, 8.819, 24.806], [8.791, 3.569, 24.801], [0.038, 3.599, 22.844], [1.721, 6.4, 19.515], [5.314, 1.158, 19.65], [0.084, 9.005, 20.818], [9.013, 10.204, 20.44], [7.041, 3.602, 22.85], [7.043, 1.078, 23.051], [8.794, 8.82, 24.814], [9.435, 4.176, 16.594], [5.107, 7.87, 15.018], [7.041, 4.858, 24.434], [7.066, 3.8, 20.756], [3.5, 9.181, 20.706], [8.773, 7.738, 21.194], [8.798, 0.762, 24.862], [8.862, 6.496, 19.482], [1.874, 2.509, 21.1], [5.438, 3.672, 16.763], [0.009, 5.183, 19.208], [7.242, 5.642, 15.534], [3.551, 8.851, 22.855], [8.681, 5.013, 20.883], [8.794, 7.447, 23.343], [1.98, 1.357, 19.11], [3.037, 9.528, 10.371], [0.504, 8.24, 12.778], [6.997, 7.544, 19.328], [9.542, 8.84, 14.414], [1.437, 5.896, 17.134], [9.478, 10.034, 15.789], [10.259, 5.796, 16.41], [2.245, 7.505, 14.221], [3.915, 6.954, 14.098], [0.107, 9.46, 16.941], [10.134, 6.381, 14.808], [1.241, 10.174, 12.709], [0.987, 3.835, 14.906], [10.131, 1.07, 14.946], [7.389, 5.026, 18.581], [3.115, 4.282, 16.88], [9.185, 1.245, 17.297], [9.375, 8.031, 11.37], [7.377, 7.824, 14.712], [3.401, 5.205, 18.976], [0.072, 7.711, 19.305], [6.476, 5.063, 16.992], [3.804, 2.612, 19.126], [7.112, 7.837, 12.701], [9.12, 6.799, 17.321]]}, "structure_after_r2SCAN": {"cell_angstrom": [10.5, 10.5, 30.0], "elements": "O O O O O Si O Si O O O O Si O Si O Si O Si O O O O Si O Si Si Si O Si O O O Si O Si Si O Si Si O O Si O O Si O Si O O O O O O O Si Si O O O O Si O O O O O O Si O O Si O Hf O O O O Hf Hf O O Hf O O Hf O O Hf O Hf O O O O O Hf O Hf O O O O O O O Hf O O O Hf Hf Hf O O Hf O Hf Hf O O O Hf Hf Hf O O O O O O Hf Hf Hf O O Hf O O O O O O Hf Y O Y O O O Mo Mo O Mo O O O O O O Y O O Y O O Mo O O O", "tags": "00010111010101100110000000010110111000000010110111001100010111111011110112222121121122112121222212112222122121122112121222111122211211121111121211111111111111111111111111", "positions_angstrom": [[1.98, 3.914, 7.895], [7.871, 2.614, 8.012], [5.545, 5.747, 6.517], [4.599, 7.675, 9.917], [4.013, 0.08, 5.936], [1.83, 1.121, 12.105], [3.246, 5.109, 10.179], [0.798, 3.989, 13.15], [9.98, 6.447, 5.135], [7.559, 9.788, 16.023], [4.756, 4.007, 8.284], [5.992, 1.186, 11.489], [0.583, 4.335, 8.624], [6.851, 9.02, 10.283], [3.464, 8.199, 10.938], [0.914, 9.46, 8.874], [7.845, 2.907, 6.398], [1.214, 2.52, 12.679], [2.044, 10.504, 9.46], [8.814, 4.104, 5.876], [8.344, 1.584, 5.562], [6.611, 7.559, 8.194], [1.002, 4.284, 5.481], [5.262, 9.753, 6.553], [1.362, 9.98, 6.36], [8.335, 0.04, 6.084], [10.143, 5.045, 5.975], [7.614, 1.152, 11.594], [5.351, 8.254, 5.929], [5.695, 4.75, 12.27], [8.093, 2.385, 12.538], [2.798, 0.661, 8.188], [9.804, 4.351, 12.676], [7.826, 8.755, 11.604], [3.442, 1.2, 12.431], [9.176, 7.733, 5.773], [5.084, 4.227, 6.715], [10.095, 8.07, 7.07], [2.203, 3.553, 6.307], [0.196, 9.522, 7.425], [6.27, 3.27, 6.147], [4.989, 9.603, 8.14], [4.658, 2.046, 11.802], [9.394, 0.018, 7.34], [8.398, 1.331, 10.169], [4.448, 4.106, 9.824], [2.123, 1.965, 6.002], [1.945, 5.631, 10.912], [8.055, 10.268, 12.249], [5.706, 4.698, 10.643], [6.756, 10.362, 6.424], [8.835, 9.25, 5.156], [2.069, 7.263, 11.008], [3.512, 5.588, 14.989], [10.26, 2.956, 8.797], [2.582, 0.539, 6.589], [6.294, 7.138, 6.646], [3.942, 8.292, 12.451], [7.734, 7.048, 5.965], [4.819, 5.953, 12.83], [8.448, 3.892, 10.408], [8.41, 3.897, 12.034], [7.27, 4.865, 12.64], [1.754, 5.12, 12.448], [1.519, 1.139, 10.487], [10.331, 5.324, 7.578], [4.107, 2.635, 10.39], [0.709, 5.125, 10.023], [8.754, 2.682, 9.349], [5.06, 3.314, 12.762], [3.7, 4.014, 5.898], [5.771, 8.534, 9.17], [1.217, 5.171, 20.539], [1.22, 7.652, 22.928], [4.718, 0.969, 24.456], [-0.53, 1.283, 22.63], [4.717, 3.776, 24.394], [4.819, 5.182, 20.286], [8.221, 2.402, 22.923], [4.528, 6.776, 19.107], [9.857, 2.532, 18.847], [1.218, 0.97, 24.451], [2.96, 3.994, 20.286], [2.868, 7.895, 18.873], [4.721, 9.03, 24.402], [4.721, 7.653, 22.933], [4.751, 10.433, 20.715], [1.104, 10.357, 20.28], [2.971, 10.318, 24.028], [1.234, 7.856, 20.816], [-0.528, 10.32, 24.026], [3.187, 10.627, 18.736], [2.969, 1.284, 22.636], [8.22, 6.217, 24.453], [4.715, 6.216, 24.456], [6.474, 9.061, 22.451], [-0.442, 2.706, 16.023], [-0.53, 6.536, 22.634], [8.027, 1.49, 18.821], [4.683, 7.956, 20.768], [1.218, 6.216, 24.449], [2.969, 6.536, 22.633], [1.216, 3.777, 24.389], [6.469, 6.537, 22.641], [1.286, 2.611, 16.867], [2.963, 3.806, 22.439], [-0.533, 5.066, 24.018], [6.345, 10.635, 18.745], [-0.531, 9.057, 22.448], [6.377, 2.664, 18.831], [-0.532, 3.942, 20.283], [2.966, 5.066, 24.02], [4.718, 2.402, 22.927], [8.155, 2.638, 20.745], [4.857, 6.42, 17.108], [6.471, 10.319, 24.032], [4.721, 2.673, 20.835], [1.218, 2.401, 22.92], [6.487, 9.266, 20.266], [1.223, 9.028, 24.397], [8.218, 3.778, 24.392], [-0.535, 3.807, 22.435], [1.17, 6.576, 19.107], [4.735, 1.322, 19.246], [-0.487, 9.189, 20.398], [8.436, 10.388, 20.051], [6.468, 3.81, 22.441], [6.47, 1.287, 22.642], [8.221, 9.029, 24.405], [9.005, 4.42, 16.182], [4.948, 7.993, 14.979], [6.468, 5.067, 24.025], [6.514, 3.992, 20.348], [2.934, 9.347, 20.31], [8.212, 7.923, 20.788], [8.224, 0.97, 24.453], [8.303, 6.665, 19.08], [1.283, 2.687, 20.703], [4.91, 3.7, 16.491], [-0.559, 5.355, 18.758], [6.755, 5.676, 15.255], [2.978, 9.06, 22.446], [8.142, 5.207, 20.506], [8.221, 7.656, 22.933], [1.371, 1.424, 18.724], [3.04, 9.631, 10.369], [0.389, 8.406, 12.833], [6.44, 7.7, 18.931], [9.645, 8.998, 14.704], [0.998, 6.143, 16.809], [9.248, 10.311, 15.854], [9.845, 6.006, 16.058], [2.122, 7.663, 14.17], [3.79, 7.099, 14.0], [-0.233, 10.257, 17.31], [9.773, 6.53, 14.43], [1.182, 10.319, 12.742], [0.806, 4.063, 14.788], [9.878, 1.178, 14.785], [6.939, 5.126, 18.222], [2.633, 4.355, 16.512], [8.488, 1.634, 16.861], [9.302, 8.158, 11.426], [7.212, 7.919, 14.789], [2.86, 5.361, 18.62], [-0.494, 7.874, 18.9], [5.942, 5.1, 16.677], [3.222, 2.75, 18.74], [7.058, 7.964, 12.777], [8.616, 7.04, 16.854]]}, "run_times": ["melt and quench of 2 cells with the learned potential PET-MAD, 64 runs (170 atoms): 2,051 to 5,493 s each on 4 vCPUs (AMD EPYC, Intel Xeon).", "r²SCAN relaxation, 128 runs (170 atoms): 131 to 1,350 s each on 16 vCPUs (AMD EPYC, Intel Xeon).", "HSE06 single point, 4 runs (170 atoms): 487 to 845 s each on 16 vCPUs (AMD EPYC, Intel Xeon)."]}